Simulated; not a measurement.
{"formula": "GaAlN2", "space_group": "P-4m2", "property": "point defect", "of": {"defect": "interstitial H"}, "method": {"name": "HSE06 supercell at one k-point, with the atoms held where r²SCAN left them after a search in PBEsol, and corrected for its size", "program": "VASP 6.6.1, with our DFT code for the band gap and the permittivities, and pydefect 0.10.1 for the correction", "known_error": "Hydrogen's levels were 0.09 eV from measured ones on average in eight semiconductors, though in wide gaps it came out deep where a shallow state is also seen."}, "notes": ["Charges from +1 to −1 were calculated, in a supercell of 72 atoms whose images lie 9.9 Å apart. There, at one mean-value k-point, away from Γ, VASP relaxed ten defect structures with PBEsol, and then, with r²SCAN, the best at each charge that the defect held. A relaxation stops, often at its first step in the second functional, once it is predicted to gain under 4 meV more in the first or 8 meV in the second, and that gain is counted. One that runs out of steps may have up to 50 meV left. The size correction (after Kumagai and Oba) uses a static permittivity of 8.8 to 8.9 by axis.", "Only its likeliest places were calculated, so a lower one may have been missed. Only the nearest neighbours are listed, so longer bonds may be left out.", "The remaining notes are on the crystal's structure and ground state.", "The gap in r²SCAN is typically 20 to 30% too narrow, by our tests."], "caution": "Some of these results are doubtful; see the notes after them.", "values": {"host_band_gap_eV": 4.17, "stable_charges": [1, -1], "transition_levels": [{"charges": "+1/-1", "above_valence_band_eV": 2.93, "below_conduction_band_eV": 1.23}]}, "structure": {"cell": {"a": 3.139, "c": 4.423}, "sites": [["Ga", "1a", 0, 0, 0], ["Al", "1c", 0.5, 0.5, 0.5], ["N", "2g", 0, 0.5, 0.2609]], "relaxed_in": "r²SCAN", "starting_structure": "a calculated one from the Open Quantum Materials Database"}, "ground_state": {"method": "r²SCAN", "program": "our DFT code", "energy_above_hull_meV_per_atom": 16, "magnetic_order": "none"}, "notes_on_the_results": {"notes": ["VASP then ran HSE06 on four of the defect's structures and on the perfect cell, with the atoms held. Those are the states that were stable in r²SCAN or might become so, and the hybrid hasn't tested any other charge. The valence-band top is the perfect cell's highest level, moved by r²SCAN's step from its k-point to the true top, and the gap of 4.2 eV is HSE06's by our DFT code.", "As the Fermi level rises through the gap, the defect's charge goes from +1 to −1. (+1/−1) lies 2.93 eV above the valence-band top and 1.23 eV below the conduction-band bottom. It takes more than one electron at once (negative U), and there the charge 0 lies 0.99 eV higher.", "Counting from the valence-band top, the study from r²SCAN's energies, in the same gap, has (+1/−1) at 2.89 eV.", "At a charge of +1, it has 1 N at 1.05 Å. At a charge of −1, it has 2 Al at 1.79 Å and 2 Ga at 1.86 Å.", "HSE06 often makes so wide a gap too narrow, by a few tenths of an eV or, in the widest, by over 2 eV, so levels may lie further from one edge or both than is given, and one just inside the true gap may be missed.", "The remaining notes are on the crystal's structure and ground state.", "Another structure of this formula, one from the Materials Project in space group P3m1, lies 8 meV per atom below the crystal."]}, "run_times": {"this_property": ["Our DFT code, r²SCAN single point (4 atoms, 192 k-points): 4 s on 4 vCPUs (Intel Xeon).", "Our DFT code, HSE06 single point with band energies (4 atoms, 108 k-points, bands at 1 k-point): 6 s on 16 vCPUs (Intel Xeon).", "Our DFT code, r²SCAN single point with band energies (4 atoms, 567 k-points, bands at 4 k-points): 5 s on 4 vCPUs (Intel Xeon).", "Our DFT code, r²SCAN DFPT Γ-point phonons, permittivity and Born charges with their ground state (4 atoms, 192 k-points, further k-points of its own for the field's response): 11 s on 4 vCPUs (AMD EPYC).", "pydefect, finite-size charge corrections, 15 runs: 2 to 3 s each on 4 vCPUs (AMD EPYC), summing to 31 s.", "Its runs, timed or not, include those on the perfect crystal, and the semilocal search for the defect's structures."]}}